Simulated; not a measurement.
{"material": "amorphous Si₆₄N₁₈C₁₀H₈ at 2.535 g/cm³", "nominal_atomic_percent": {"C": 10.0, "H": 8.0, "N": 18.0, "Si": 64.0}, "how_its_cells_were_made": "Learned potentials (NEPs) cooled 6 melts of about 107 atoms (starting temperature 3400 to 3600 K) at 7.4 to 31 K/ps, at the stated density. Of several coolings of each, the amorphous one of lowest energy was annealed by the learned potential PET-MAD. The amorphous ones were 2 from NEP89 and 4 from the NEP fitted to PBEsol. VASP, in r²SCAN+rVV10 without spin, then relaxed each glass's atoms at 0 K. Springs hindered gas molecules from forming while it was hot. The density is an input. So fast a quench leaves far more dangling bonds than a real film has, and the composition may really crystallise or unmix.", "cells": 6, "density": {"method": "It's an input.", "g_per_cm3": 2.53}, "pressure": {"method": "The static pressure at that density, in r²SCAN+rVV10 by our DFT code.", "known_error": "It was within 1.5 GPa of VASP's in 19 films. It depends on the quench, and isn't a prediction of a deposited film's stress.", "gpa": -0.2}, "thermal_conductivity": {"method": "Calculated by the harmonic theory of Allen and Feldman, in r²SCAN+rVV10 without spin, by our plane-wave PAW DFT code. That relaxed each cell's atoms again at its volume, to 0.003 eV/Å, and found its force constants by perturbation theory, at 500 eV and the k-point (¼, ¼, ¼). They were interpolated to 4×4×4 wavevectors, with the long-ranged forces of the Born charges. Those forces are left out in cells 2, 4 and 6, where the filled and empty levels at that k-point, which may be a defect's, lie within 0.5 eV, and the levels there are smeared by 0.05 eV. A mode's diffusivity sums its couplings to the others by the heat flux, and we gave that sum's delta function a Gaussian's standard deviation of 1.3 to 1.4 meV, which is four spacings of the lower half of the modes. The modes have Bose–Einstein statistics, and the structure is frozen at every temperature. Anharmonicity, the long free paths of sound waves, any electrons' heat and a film's interfaces are left out.", "known_error": "It failed its check, and can read far too low. For 17 films of silicon nitride, silicon and carbon at room temperature, it gave a median 0.7 of the measured value, and 0.4 to 1.0 for eight in ten. It told them apart no better than one constant does. Hydrogenated silicon came out at a third of the measured value, and a bulk diamond-like carbon at under a tenth. Three carbon films read 0.8 to 1.5 at room temperature, and 0.4 to 0.9 at 100 K.", "numerical_tests": "In tests on ten networks' cells, more k-points moved the value at 300 K by 1% or less, and the Born charges' forces by up to 3%. Twice the atoms raised silicon's by 11%. VASP's force constants, with our own sum, agreed within about 1% in one cell.", "cautions": ["Some of these results are doubtful; see the notes after them."], "at_300_k_w_per_m_k": 0.813, "its_standard_error_over_the_cells": 0.009, "by_cell_at_300_k_w_per_m_k": {"1": 0.805, "2": 0.832, "3": 0.826, "4": 0.786, "5": 0.835, "6": 0.793}, "thermal_diffusivity_at_300_k_mm2_per_s": 0.431, "by_temperature_w_per_m_k": {"100 K": 0.41, "150 K": 0.583, "200 K": 0.694, "250 K": 0.765, "300 K": 0.813, "400 K": 0.869, "500 K": 0.899, "600 K": 0.917}, "notes_on_the_results": {"cautions": ["In every cell, halving or doubling the Gaussian changes the value at 100 K by 14 to 18%."]}}, "minimum_thermal_conductivity": {"method": "Cahill and Pohl's formula, for comparison, with the speeds of sound from Voigt's averages of VASP's r²SCAN+rVV10 elastic constants. For those a learned potential proposed how the ions follow a strain.", "known_error": "For 17 films, the value at 300 K was a median 0.75 of the measured one, and 0.55 to 1.5 for eight in ten. It told them apart no better than one constant does.", "longitudinal_and_transverse_speeds_km_per_s": [8.5, 5.0], "at_300_k_w_per_m_k": 1.3, "at_high_temperature_w_per_m_k": 1.7}, "thermodynamics": {"method": "Our harmonic sums over the same r²SCAN+rVV10 modes of our DFT code, at constant volume.", "known_error": "They weren't checked against measurements. They leave out anharmonicity, expansion, the glass transition and the configurational entropy.", "heat_capacity_j_per_g_k": {"100 K": 0.233, "150 K": 0.402, "200 K": 0.543, "250 K": 0.656, "300 K": 0.744, "400 K": 0.865, "500 K": 0.94, "600 K": 0.989}, "vibrational_entropy_at_300_k_j_per_k_and_mole_of_atoms": 14.0, "zero_point_energy_mev_per_atom": 95.6}, "vibrations": {"method": "Our sums over the same harmonic r²SCAN+rVV10 modes and Allen–Feldman diffusivities of our DFT code, with the cells pooled. A participation ratio is 1 where all atoms share a mode's energy equally.", "known_error": "They weren't checked against measurements. In four cells of various glasses, VASP's wavenumbers agreed within about 5 cm⁻¹ (root mean square). So small a cell describes the lowest band poorly, and overstates a localised mode's participation ratio.", "columns": ["per cent of the modes", "their mean diffusivity in mm²/s", "per cent of the conductivity at 300 K", "their mean participation ratio at Γ", "per cent of the infrared intensity at Γ, by the Born charges of cells 1, 3 and 5"], "by_wavenumber_per_cm": {"0 to 200": [15.8, 0.817, 44.7, 0.38, 0.9], "200 to 400": [29.1, 0.477, 42.0, 0.44, 4.4], "400 to 600": [25.0, 0.191, 11.4, 0.3, 9.3], "600 to 800": [13.0, 0.054, 1.1, 0.1, 33.6], "800 to 1000": [12.5, 0.064, 0.8, 0.1, 40.9], "1000 to 1200": [1.7, 0.014, 0.0, 0.03, 3.3], "1200 to 1400": [0.1, 0.0, 0.0, 0.01, 0.0], "1400 to 1600": [0.2, 0.033, 0.0, 0.01, 3.3], "1600 to 1800": [0.1, 0.003, 0.0, 0.01, 0.8], "1800 to 2000": [0.1, 0.0, 0.0, 0.01, 0.1], "2000 to 2200": [1.6, 0.001, 0.0, 0.01, 2.2], "2200 to 2400": [0.6, 0.0, 0.0, 0.01, 1.2], "2800 to 3000": [0.3, 0.0, 0.0, 0.01, 0.0], "3000 to 3200": [0.1, 0.0, 0.0, 0.01, 0.0]}}, "dielectric_response": {"method": "Perturbation theory in r²SCAN+rVV10 by our DFT code, on a shifted 2×2×2 mesh, with the ions' part from the harmonic modes at Γ. One soft mode can dominate that part in a cell, so these are medians over cells 1, 3 and 5.", "known_error": "These weren't checked against measurements, and defect levels in a quenched cell's gap can inflate them. In 16 cells the electronic constant was a median 7% above that of a method in VASP, and the static one 11%.", "electronic_dielectric_constant": 11.7, "static_dielectric_constant": 14.8, "mean_born_charges_e": {"C": -2.9, "H": -0.51, "N": -3.19, "Si": 1.43}}, "run_times": ["r²SCAN+rVV10 relaxation, perturbation theory with a field and Allen–Feldman sums in our DFT code, 3 runs (106 to 108 atoms): 809 to 932 s each on 16 vCPUs (AMD EPYC).", "r²SCAN+rVV10 relaxation, perturbation theory and Allen–Feldman sums in our DFT code, 3 runs (106 to 108 atoms): 506 to 674 s each on 16 vCPUs (AMD EPYC)."]}